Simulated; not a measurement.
{"formula": "ZnVSF5", "space_group": "P-1", "property": "magnetic ground state among collinear orders", "method": {"name": "r²SCAN+U (U = 1 eV on V)", "program": "dft", "known_error": "On oxides and halides with a U in our tests, it told rightly whether a magnet has a net moment or is an antiferromagnet in 158 of 184, missed measured ordered moments by 0.3 μB on average, and gave an order to 10 of 11 that really have none. Its competing phases and elements may have used one too. Put on one zero, their energies agreed within 0.13 meV per atom in nine of ten, but about one magnetic run in fifty ended in another state."}, "notes": ["The moments are spins alone, and a site's is that within a sphere whose radius is about 0.4 of its atom's shortest bond.", "A label such as V1 counts that element's sites, in the structure's order.", "In our tests on five chlorides and bromides, the gap in r²SCAN with a U was up to 1.5 eV too narrow. We have tested no fluoride, whose gap may be several eV too narrow."], "caution": "Some of these results are doubtful; see the notes after them.", "structure": {"cell": {"a": 6.135, "b": 6.297, "c": 8.873, "alpha": 91.7, "beta": 103.85, "gamma": 108.62}, "sites": [["Zn", "2i", 0.1105, 0.5315, 0.2301], ["V", "1a", 0, 0, 0], ["V", "1e", 0.5, 0.5, 0], ["S", "2i", 0.1612, 0.5937, 0.4927], ["F", "2i", -0.0406, 0.8146, 0.8256], ["F", "2i", 0.2273, 0.5583, 0.8823], ["F", "2i", 0.1359, 0.8245, 0.1296], ["F", "2i", 0.305, 0.1757, -0.0154], ["F", "2i", 0.4155, 0.5606, 0.1859]], "relaxed_in": "r²SCAN+U (U = 1 eV on V)", "starting_structure": "a calculated one from the Alexandria database"}, "values": {"magnetic_order": "antiferromagnetic", "kind_of_order_is_decided_in_this_method": false, "net_moment_μB_per_formula_unit": 0.0, "site_moments_μB": {"V1": [0.86, -0.86], "V2": [1.46, -1.46], "S": [0.23, -0.23]}, "list_of_orders": [{"order": "parallel spins, with other directions of the spins on S (a net 1.5 μB per formula unit)", "energy_meV_per_magnetic_atom": -0.9}, {"order": "the ground state's order (spins opposed in none of the V1–V2 pairs at 3.63 Å, all at 5.05 Å, all of the V1–V1 pairs at 6.13 Å and all of the V1–V2 pairs at 8.79 Å)", "energy_meV_per_magnetic_atom": -0.9}, {"order": "spins opposed in none of the V1–V2 pairs at 3.63 Å, all at 5.05 Å, all of the V1–V1 pairs at 6.13 Å and none of the V1–V2 pairs at 8.79 Å", "energy_meV_per_magnetic_atom": -0.9}, {"order": "parallel spins (a net 1.0 μB per formula unit)", "energy_meV_per_magnetic_atom": 0}, {"order": "spins opposed in all of the V1–V2 pairs at 3.63 Å, none at 5.05 Å, all of the V1–V1 pairs at 6.13 Å and all of the V1–V2 pairs at 8.79 Å", "energy_meV_per_magnetic_atom": 18.2}]}, "ground_state": {"method": "r²SCAN+U", "program": "dft", "energy_above_hull_meV_per_atom": 133}, "notes_on_the_results": {"notes": ["By their coarse meshes of k-points, the list's energies can be several meV off.", "The crystal's relaxation moved far from the starting structure.", "The magnetic order is undecided, since the lowest states are too close to rank with confidence. One of them has a net moment of 1.5 μB per formula unit, and the values are for another. Spins are parallel out to 3.63 Å, and opposed in all of the V1–V2 pairs at 5.05 Å and in all of the V1–V1 pairs at 6.13 Å. The spins form alternating (−1 1 1) layers, 4.6 Å apart.", "This is the lowest state found from 38 collinear starts. The list's distances and energies, per V, are from rougher runs with fewer k-points, on one structure close to the final one. With the full k-points, and relaxed only where that promised a gain, this state lies 1.5 meV per V below parallel spins. Relaxing this order promised next to no gain, so its structure is the one to which the parallel start relaxed. In the rougher runs, an opposed order at −0.8 meV per V has a gap in r²SCAN+U that is 0.11 eV wider than parallel spins'. In the list, each spin on S was started as it lies to its nearest metal spin in this state, unless it has other directions. The list leaves out further states, from −0.8 up.", "The electrons with a U may settle in several states, and this is the lowest that a search found in this cell."]}}